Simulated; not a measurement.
{"formula": "Sr2ZnSbP", "space_group": "P2_1/m", "property": "point defect", "of": {"defect": "Li on Sr's site", "site": ["Sr", "2e", 0.1894, 0.25, 0.3951]}, "method": {"name": "r²SCAN+rVV10 supercell at one k-point, searched from several starting structures in PBEsol, corrected for its size, and set against HSE06's band edges", "program": "VASP 6.6.1, with our DFT code for the band edges and the permittivity, and pydefect 0.10.1 for the correction", "known_error": "Twenty-four acceptors' levels were 0.26 eV from measured ones on average, and mostly too deep; formation energies were 0.5 eV off for Schottky and Frenkel pairs, nearly all in halides, and a like calculation of neutral oxygen vacancies was 0.8 eV off."}, "notes": ["Charges from +1 to −1 were calculated, in a supercell of 50 atoms whose images lie 11.1 Å apart. There, at one mean-value k-point, away from Γ, VASP relaxed eleven defect structures with PBEsol, and then, with r²SCAN+rVV10, the best at each charge that the defect held. A relaxation stops, often at its first step in the second functional, once it is predicted to gain under 4 meV more in the first or 8 meV in the second, and that gain is counted. One that runs out of steps may have up to 50 meV left. The size correction (after Kumagai and Oba) uses a static permittivity of 12.8 to 18.1 by axis. Of two sites it is on the one that is lowest at a charge of −1, by 0.03 eV in PBEsol. Its other charges were started only there, and on another site its levels may differ.", "Only the nearest neighbours are listed, so longer bonds may be left out.", "The remaining notes are on the crystal's structure and ground state.", "Without spin–orbit coupling, a narrow gap in r²SCAN+rVV10 of a compound of Sb, Te, Hg or Tl can be too wide as well as too narrow."], "structure": {"cell": {"a": 7.528, "b": 4.423, "c": 9.309, "beta": 106.76}, "sites": [["Sr", "2e", 0.1894, 0.25, 0.3951], ["Sr", "2e", 0.2263, 0.25, 0.9698], ["Zn", "2e", 0.5143, 0.25, 0.7379], ["Sb", "2e", 0.6901, 0.25, 0.3018], ["P", "2e", 0.8259, 0.25, 0.8234]], "relaxed_in": "r²SCAN+rVV10", "starting_structure": "a calculated one from the Alexandria database"}, "values": {"host_band_gap_eV": 0.99, "stable_charges": [0, -1], "transition_levels": [{"charges": "0/-1", "above_valence_band_eV": 0.01, "below_conduction_band_eV": 0.98, "kind": "shallow acceptor"}], "formation_energy_with_fermi_level_at_valence_band_top_eV": {"+1": 2.23, "0": 1.59, "-1": 1.6}, "formation_energy_with_fermi_level_in_mid_gap_eV": 1.11, "growth_for_these_energies": {"favours_the_defect": "most", "chemical_potentials_from_elements_at_0_K_eV": {"Li": -1.03, "Sr": -1.71}, "in_equilibrium_with": ["the phases into which the crystal would decompose, in its place", "solid Sr₂ZnP₂ from Alexandria", "solid Sr₂ZnSb₂ (structure by analogy)", "solid Sr₅Sb₄ (structure by analogy)", "solid LiSrSb from the Materials Project", "solid SrZn₂P₂ from the Materials Project"]}}, "ground_state": {"method": "r²SCAN+rVV10", "program": "our DFT code", "energy_above_hull_meV_per_atom": 9, "magnetic_order": "none"}, "notes_on_the_results": {"notes": ["Aligned by the mean electrostatic potential, HSE06's valence-band top lies 0.22 eV below r²SCAN+rVV10's, and its conduction-band bottom 0.13 eV above r²SCAN+rVV10's, whose gap is 0.65 eV with the supercell's settings. These values leave out spin–orbit coupling, which narrows the ground state's gap by 0.03 eV. Unless it is said below, a deep level stays put while those edges move, so its depth changes by that edge's shift.", "The level (0/−1) is shallow: no deeper state of its hole was found by a search that began in PBEsol, and a hydrogen-like model with a calculated band mass of 0.23 free-electron masses binds it by roughly 0.013 eV. No positive state was found to be stable in the gap (though the crossing (+1/−1) lies only 0.31 eV inside the valence band).", "At a charge of −1, it has 2 P at 2.56 Å, 2 Zn at 3.41 Å and 1 Sb at 3.55 Å, where Sr had 2 P at 2.98 Å, 3 Zn at 3.41 to 3.60 Å and 3 Sb at 3.49 to 3.61 Å (of which 1 Zn is now 3.93 Å away and 2 Sb are now 4.08 Å away), and lies 0.6 Å off the site.", "At a charge of +1 it or the atoms near it can rearrange, but the best such structure that was found misses being stable by 0.63 eV where it comes nearest: it has 2 P at 2.56 Å, 2 Zn at 3.06 to 3.78 Å and 3 Sb at 3.10 to 3.63 Å, where Sr had 2 P at 2.98 Å, 3 Zn at 3.41 to 3.60 Å and 3 Sb at 3.49 to 3.61 Å (of which 1 Zn is now 3.82 Å away), and lies 0.7 Å off the site, and 2 P atoms have moved 1.1 Å towards the defect's site, and two P have formed a bond of 2.30 Å.", "These energies put the crystal 9 meV per atom above its competing phases of other formulas, which is within the functional's error, so it is taken as level with them, which narrows the chemical potentials' range or fixes them."]}, "run_times": {"this_property": ["Our DFT code, r²SCAN single point, 2 runs (10 atoms): 16 s (36 k-points) and 20 s (140 k-points) on 4 vCPUs (AMD EPYC).", "Our DFT code, r²SCAN single point with band energies (10 atoms, 72 k-points, bands at 134 k-points): 14 s on 16 vCPUs (AMD EPYC).", "Our DFT code, r²SCAN single point with band energies, 2 runs (10 atoms, 72 k-points): 12 s (bands at 16 k-points) and 14 s (bands at 15 k-points) on 4 vCPUs (AMD EPYC).", "Our DFT code, HSE06 single point with band energies (10 atoms, 48 k-points, bands at 1 k-point): 1.7 min on 16 vCPUs (Intel Xeon).", "Our DFT code, r²SCAN single point with band energies (10 atoms, 72 k-points, bands at 4 k-points): 16 s on 4 vCPUs (Intel Xeon).", "Our DFT code, r²SCAN DFPT Γ-point phonons, permittivity and Born charges with their ground state (10 atoms, 72 k-points, 216-point k-mesh for the density and further k-points of its own for the field's response): 2.6 min on 16 vCPUs (Intel Xeon).", "pydefect, finite-size charge corrections, 10 runs: 1 to 2 s each on 4 vCPUs (AMD EPYC), summing to 18 s.", "Its runs, timed or not, include those on the perfect crystal, and any on an element, but not those behind its hull of competing phases."]}}